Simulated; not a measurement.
{"formula": "CuSe2O5", "space_group": "C2/c", "property": "relaxed structure and formation energy", "method": {"name": "r²SCAN+rVV10", "program": "dft", "known_error": "On crystals of molecules or chains in our tests, it missed measured formation enthalpies by 0.07 eV per atom and volumes by 3% on average. Its competing phases and elements may have used any of our builds. Put on one zero, their energies agreed within 0.13 meV per atom in nine of ten, but about one magnetic run in fifty ended in another state."}, "notes": ["A learned potential took the relaxation's first steps, and DFT finished it. No distortion of lower symmetry was looked for, except any that an order of spins or orbitals brings, so the crystal may be unstable against one.", "The hull is built from a list of measured and predicted phases of these elements, in the same method. Most of those were relaxed by a learned potential and then loosely by DFT, which in a few left the potential's cell as it was.", "In our tests the cohesive energies of 22 transition metals missed by 0.4 eV per atom on average, and a compound carries its elements' errors in proportion.", "A label such as O1 counts that element's sites, in the structure's order.", "The formation energy is relative to fcc Cu, trigonal Se and O₂ molecules.", "Our list of phases has no other structure of this formula, so none was compared.", "r²SCAN binds monovalent Cu in oxides too weakly against divalent Cu and the metal, by about 0.1 eV for each Cu atom in our test against measurement. So it makes Cu₂O unstable against CuO and Cu, though the real one is stable.", "Its gap is called direct or indirect in the zone of the magnetic cell, which is twice as large as the crystal's primitive cell and folds its bands.", "Without a U, the gap in r²SCAN+rVV10 of a compound with moments on an open d shell can be several times too narrow.", "r²SCAN+rVV10 can choose the wrong magnetic order, or give one to a crystal that really has none."], "structure": {"cell": {"a": 12.251, "b": 4.916, "c": 7.763, "beta": 112.13}, "sites": [["Cu", "4a", 0, 0, 0], ["Se", "8f", 0.1417, 0.4395, 0.3323], ["O", "4e", 0, 0.6198, 0.25], ["O", "8f", 0.1261, 0.2307, 0.1549], ["O", "8f", 0.1268, 0.2298, 0.4937]], "relaxed_in": "r²SCAN+rVV10", "before_relaxation": {"source": "a measured one from the Crystallography Open Database", "space_group": "C2/c", "cell": {"a": 12.387, "b": 4.87, "c": 7.992, "beta": 111.95}, "sites": [["Cu", "4a", 0, 0, 0], ["Se", "8f", 0.1399, 0.4355, 0.3298], ["O", "4e", 0, 0.618, 0.25], ["O", "8f", 0.1256, 0.2247, 0.1593], ["O", "8f", 0.1262, 0.2275, 0.4874]]}}, "values": {"formation_energy_eV_per_atom": -0.814, "energy_above_hull_meV_per_atom": 0, "cohesive_energy_eV_per_atom": 3.79, "band_gap_eV": 1.54, "gap_is_direct": false, "least_direct_gap_eV": 1.56, "density_g_per_cm3": 4.62, "volume_Å3_per_atom": 13.53, "magnetic_order": "antiferromagnetic", "kind_of_order_is_decided_in_this_method": true, "net_moment_μB_per_formula_unit": 0.0, "dimensions_of_bonding": 1, "is_polar": false, "nearest_neighbours_Å": {"Se–O": 1.67, "Cu–O": 1.93}, "neighbours": {"Cu": "6 O (2 at 1.93, 2 at 1.94 and 2 at 2.69 Å) [CuO₄ square, angles 84 to 96°]", "Se": "3 O (1 at 1.67, 1 at 1.68 and 1 at 1.84 Å) [SeO₃ trigonal pyramid]", "O1": "2 Se at 1.84 Å (122° apart) and 2 Cu at 2.69 Å", "O2": "1 Se at 1.67 Å and 1 Cu at 1.93 Å (Se–O–Cu 134°)", "O3": "1 Se at 1.68 Å and 1 Cu at 1.94 Å (Se–O–Cu 134°)"}, "shortest_distances_of_other_pairs_Å": {"Cu–Cu": 3.88}, "lowest_mixture_of_other_formulas": [{"formula": "CuSeO3", "space_group": "Pbca", "share_of_atoms": 0.625, "formation_energy_eV_per_atom": -0.832, "structure_is_from": "the Materials Project"}, {"formula": "SeO2", "space_group": "P4_2/mbc", "share_of_atoms": 0.375, "formation_energy_eV_per_atom": -0.753, "structure_is_from": "the Materials Project"}], "energy_above_that_mixture_meV_per_atom": -12}, "measured": ["Measured at 292 K: a = 12.387 Å, b = 4.870 Å, c = 7.992 Å and β = 111.95° (Becker and Berger, Acta Crystallographica E, 2006; COD 2211417). The relaxed volume is 3.1% smaller. In the measured cell, the relaxed fractional coordinates put every atom within 0.05 Å of its measured place.", "The measured magnetic order is antiferromagnetic, with moments nearly antiparallel along the 8.0 Å axis, at 6 K, by neutron diffraction, on a single crystal (Herak et al., arXiv:1302.0719, 2013).", "The measured ordered moment of its Cu atoms is 0.52 μB, at 6 K, by neutron diffraction, on a single crystal (Herak et al., arXiv:1302.0719, 2013).", "The measured Néel temperature is 17 K, by heat capacity and magnetic susceptibility, on single crystals (Janson et al., arXiv:0907.4874, 2009).", "The measured direction of the moments is along the 4.9 Å axis, with the moments slightly canted from it, at 4.2 K, by magnetisation measurements, on a single crystal (Herak et al., arXiv:1302.0719, 2013).", "A real order can be non-collinear, or repeat over a longer distance than any of the few arrangements that are calculated.", "An ordered moment that is measured by neutrons includes the orbital part, and in an antiferromagnet is lowered by zero-point fluctuations of the spins, while a calculated one is the spin within a sphere.", "Measured: volume 13.97 Å³/atom (292 K, diffraction)."], "notes_on_the_results": {"notes": ["Through its 6 O, Cu shares corners with 2 Cu (Cu–O–Cu 92°) and 8 Se. Through its 3 O, Se shares corners with 4 Cu and 1 Se (Se–O–Se 122°).", "The strongest bonds, judged by their lengths, form chains, and the shortest contact between those is Cu–O at 2.69 Å.", "The relaxed crystal is itself among the listed phases, one from the Materials Project, and the Materials Project or the COD lists a sample in its space group."]}, "run_times": {"relaxation_and_ground_state": ["r²SCAN+rVV10 single point, 2 runs (16 atoms): 9 s (100 k-points, light settings) and 15 s (36 k-points, spin-polarised) on 4 vCPUs.", "r²SCAN+rVV10 single point, 11 runs (spin-polarised): from 7 s (16 atoms, 96 k-points, light settings) to 41 s (16 atoms, 240 k-points) on 16 vCPUs, summing to 2.5 min.", "r²SCAN+rVV10 relaxation, 4 runs (spin-polarised): from 15 s (16 atoms, 200 k-points, 2 steps) to 42 s (16 atoms, 100 k-points, 9 steps) on 16 vCPUs (Intel Xeon), summing to 1.8 min.", "r²SCAN+rVV10 single point with band energies, 3 runs (32 atoms, 96 k-points, spin-polarised): from 29 s (bands at 20 k-points) to 54 s (bands at 80 k-points) on 16 vCPUs (Intel Xeon), summing to 2.2 min.", "Together these used 1.8 vCPU-hours."]}}